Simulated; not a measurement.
{"formula": "CaCoPdSi2", "space_group": "I-4m2", "property": "altermagnetism and spin splitting", "method": {"name": "r²SCAN", "program": "dft", "known_error": "Its classing of a given order agreed with a second analysis for all 137 antiferromagnets in our tests, so it is as sure as the calculated order and structure."}, "notes": ["The remaining notes are on the crystal's structure and ground state.", "r²SCAN puts the magnetic metals Cr, Fe and Co too low in energy beside many of their compounds, so one that has been made can seem unstable, most of all where that element is among its competing phases.", "r²SCAN can give a metal moments that are too large, or that the real one lacks, and can choose the wrong order."], "values": {"is_altermagnet": false, "largest_spin_moment_within_a_sphere_μB": 1.24}, "structure": {"cell": {"a": 4.059, "c": 9.884}, "sites": [["Ca", "2a", 0, 0, 0], ["Co", "2c", 0, 0.5, 0.25], ["Pd", "2d", 0, 0.5, 0.75], ["Si", "4e", 0, 0, 0.3746]], "relaxed_in": "r²SCAN", "starting_structure": "a calculated one from the Open Quantum Materials Database"}, "ground_state": {"method": "r²SCAN", "program": "dft", "energy_above_hull_meV_per_atom": 46, "magnetic_order": "antiferromagnetic"}, "notes_on_the_results": {"notes": ["In the calculated order, spins are opposed in all of the Co–Co pairs at 4.06 Å and in half at 5.71 Å. The real crystal's pattern can be another.", "It isn't an altermagnet, since a translation takes one spin's atoms to the other's, which makes the two spins' bands the same at every k-point. None of the orders that were searched is one."]}}